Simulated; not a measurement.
{"formula": "Ba4TiN4", "space_group": "P-1", "property": "point defect", "of": {"defect": "Si on N's site", "site": ["N", "2i", 0.0755, 0.6388, 0.1373]}, "method": {"name": "r²SCAN supercell at one k-point, searched from several starting structures in PBEsol, relaxed in VASP, given its energies by single points in our DFT code, corrected for its size, and set against HSE06's band edges", "program": "VASP 6.6.1 for the supercells' structures, with our DFT code for their energies, our DFT code for the band edges and the permittivity, and pydefect 0.10.1 for the correction", "known_error": "Twenty-four acceptors' levels were 0.26 eV from measured ones on average, and mostly too deep; formation energies were 0.5 eV off for Schottky and Frenkel pairs, nearly all in halides, and a like calculation of neutral oxygen vacancies was 0.8 eV off. All those tests but the oxygen vacancies' had VASP's energies for the supercells, and not our DFT code's. The cells weren't relaxed again in our DFT code, which would usually change the energies only slightly. A capture's relaxation and emission peak are more sensitive to that."}, "notes": ["The remaining notes are on the crystal's structure and ground state.", "The gap in r²SCAN is typically 20 to 30% too narrow, by our tests."], "caution": "Some of these results are doubtful; see the notes after them.", "values": {"host_band_gap_eV": 1.67, "stable_charges": null, "transition_levels": [{"charges": "+3/+2", "above_valence_band_eV": null, "below_conduction_band_eV": null}, {"charges": "+2/+1", "above_valence_band_eV": null, "below_conduction_band_eV": null}, {"charges": "+1/0", "above_valence_band_eV": null, "below_conduction_band_eV": null}, {"charges": "0/-1", "above_valence_band_eV": 0.85, "below_conduction_band_eV": 0.82}], "formation_energy_with_fermi_level_at_valence_band_top_eV": {"+3": null, "+2": 3.47, "+1": null, "0": 5.06, "-1": 5.92}, "formation_energy_with_fermi_level_in_mid_gap_eV": null, "growth_for_these_energies": {"chemical_potentials_from_elements_at_0_K_eV": {"Si": -3.45, "N": -0.74}, "in_equilibrium_with": ["the phases into which the crystal would decompose, in its place", "solid Ba₁₂N₇ from our own calculations", "solid BaN₂ from the Materials Project", "solid BaSiN₂ from the Materials Project"]}, "unpaired_electrons": {"+3": null, "+2": 1, "+1": null, "0": 1, "-1": 0}, "capture_of_a_carrier": {"charge_before": -1, "captures": "hole", "zero_phonon_line_eV": 0.85, "relaxation_energy_eV": 0.3, "mean_phonon_energy_meV": 36, "huang_rhys_factor": 8.3, "classical_barrier_to_nonradiative_capture_eV": 0.25, "emission_peak_if_radiative_eV": 0.55, "emission_width_at_300_K_eV": 0.32}}, "structure": {"cell": {"a": 6.716, "b": 6.79, "c": 9.646, "alpha": 72.2, "beta": 79.42, "gamma": 66}, "sites": [["Ba", "2i", 0.2114, 0.005, 0.0617], ["Ba", "2i", 0.2471, 0.7304, 0.4604], ["Ba", "2i", 0.2697, 0.0766, 0.6542], ["Ba", "2i", 0.2914, 0.5245, 0.8797], ["Ti", "2i", 0.2312, 0.3381, 0.2562], ["N", "2i", 0.035, 0.1746, 0.3177], ["N", "2i", 0.0755, 0.6388, 0.1373], ["N", "2i", 0.4004, 0.3141, 0.4113], ["N", "2i", 0.4591, 0.1807, 0.1267]], "relaxed_in": "r²SCAN", "starting_structure": "a calculated one from the Materials Project"}, "ground_state": {"method": "r²SCAN", "program": "our DFT code", "energy_above_hull_meV_per_atom": 44, "magnetic_order": "none"}, "notes_on_the_results": {"notes": ["Charges from +3 to −1 were calculated, in a supercell of 54 atoms whose images lie 10.7 Å apart. There, at one mean-value k-point, away from Γ, VASP relaxed 18 defect structures with PBEsol, and then, with r²SCAN, the best at each charge that the defect held. A relaxation stops, often at its first step in the second functional, once it is predicted to gain under 4 meV more in the first or 8 meV in the second, and that gain is counted. One that runs out of steps may have up to 50 meV left. The size correction (after Kumagai and Oba) uses a static permittivity of 21 to 31 by axis. Of three sites it is on the one that is lowest at a charge of −1, by 0.67 and 0.91 eV in PBEsol. Its other charges were started only there, and on another site its levels may differ. Of the four sites that N has, only three were calculated.", "Aligned by the mean electrostatic potential, HSE06's valence-band top lies 0.43 eV below r²SCAN's, and its conduction-band bottom 0.16 eV above r²SCAN's, whose gap is 1.09 eV with the supercell's settings. Unless it is said below, a deep level stays put while those edges move, so its depth changes by that edge's shift.", "The formation energies and levels are from single points in our DFT code with r²SCAN, at the same k-point, on the structures that VASP relaxed: the perfect cell's and the defect's at charges of +3, +2, +1, 0 and −1. The elements' energies are our DFT code's too, as the chemical potentials are. The structures, the spins, the orbitals that decide which states count and the relaxation that follows a capture are VASP's. So are r²SCAN's own gap and band edges above.", "At a charge of −1, it has 1 Ti at 2.48 Å and 5 Ba at 3.06 to 3.30 Å, where N had 1 Ti at 1.96 Å and 5 Ba at 2.80 to 3.19 Å. At a charge of 0, with one unpaired electron and 35% of the atoms' spin on one Si, it has 1 Ti at 2.49 Å and 5 Ba at 3.06 to 3.33 Å, where N had 1 Ti at 1.96 Å and 5 Ba at 2.80 to 3.19 Å. At a charge of +1, it has 1 N at 1.89 Å, where N had 1 Ti at 1.96 Å and 3 Ba at 2.80 to 2.84 Å (of which 3 Ba are now 3.19 to 3.53 Å away and 1 Ti is now 2.42 Å away), and lies 0.6 Å off the site, and one N atom has moved 0.8 Å towards the defect's site. At a charge of +2, with one unpaired electron and 51% of the atoms' spin on one Si and one N, it has 1 N at 1.79 Å, where N had 1 Ti at 1.96 Å and 3 Ba at 2.80 to 2.84 Å (of which 3 Ba are now 3.25 to 3.55 Å away and 1 Ti is now 2.45 Å away), and lies 0.7 Å off the site, and 2 N atoms have moved 0.8 to 0.9 Å off their sites. At a charge of +3, it has 1 N at 1.73 Å, where N had 1 Ti at 1.96 Å and 3 Ba at 2.80 to 2.84 Å (of which 3 Ba are now 3.29 to 3.76 Å away and 1 Ti is now 2.48 Å away), and lies 1.0 Å off the site, and 2 N atoms have moved 0.8 Å off their sites.", "By these energies the crystal can't form from N₂ at 1000 K and 1 bar (−1.03 eV for N), so, of the growths that its competing phases allow, the one that needs the least of that gas is taken, whether or not it is the best. These energies put the crystal 44 meV per atom above its competing phases of other formulas, so it is taken as level with them, which narrows the chemical potentials' range or fixes them.", "At a charge of −1 the defect can capture a hole from the valence-band top, which frees 0.85 eV. The atoms then move, by 2.7 amu^½ Å in mass-weighted distance, and give 0.30 eV to phonons, so the emission peaks at 0.55 eV. Of that relaxation, 0.18 eV is the correction for the cell's size, mostly for the ions' polarisation beyond it. The motion and its forces are only those within the cell. By the forces that set off that motion, the phonons' mean energy is 36 meV, and so the Huang–Rhys factor is 8.3. That makes the band 0.25 eV wide at half its height in the cold, and 0.32 eV at 300 K. The two states' parabolas cross 0.25 eV up, which is the classical barrier to capture without light. Any error in HSE06's gap passes into these energies. Stiff modes rule the phonons' mean energy, so the Huang–Rhys factor is a lower bound. In our tests in GaN, this method's emission peaks were 0.15 to 0.9 eV too low.", "The charges +1 and 0 came out stable by no more than this method's error, so they may not all be stable. Only the nearest neighbours are listed, so longer bonds may be left out.", "With two or more holes, this defect may have a lower structure than the search found, since the atoms around it can then bond or move in more ways than were tried. So the values that this is likeliest to change aren't given, and the others are for the structures that were found."]}, "run_times": {"this_property": ["Our DFT code, r²SCAN single point (18 atoms, 24 k-points): 18 s on 4 vCPUs (Intel Xeon).", "Our DFT code, HSE06 single point with band energies (18 atoms, 48 k-points, bands at 1 k-point): 2.6 min on 32 vCPUs (Intel Xeon).", "Our DFT code, r²SCAN single point with band energies (18 atoms, 60 k-points, bands at 4 k-points): 10 s on 16 vCPUs (Intel Xeon).", "Our DFT code, r²SCAN DFPT Γ-point phonons, permittivity and Born charges with their ground state (18 atoms, 75 k-points, further k-points of its own for the field's response): 91 s on 16 vCPUs (AMD EPYC).", "pydefect, finite-size charge corrections, 21 runs: 2 to 4 s each on 4 vCPUs (Intel Xeon), summing to 62 s.", "Our DFT code, r²SCAN single point, 6 runs (54 atoms, 1 k-point): from 18 s to 41 s (spin-polarised) on 4 vCPUs (Intel Xeon), summing to 2.8 min.", "Its runs, timed or not, include those on the perfect crystal, and any on an element, but not those behind its hull of competing phases."]}}